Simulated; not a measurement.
{"series": "Exchange of hydroxide, oxide or water for C₆H₅NO₂, to give Si(IV) with 1 × picolinate, at a net charge of q", "what_changes": "the net charge q, by protons", "about": "These values are gathered from the members' own records, and the series may have further members that aren't given here. A pair of members is compared in the methods that have both. The methods disagree on it if two put it in opposite orders, each by more than any stated margin, and it's otherwise too close to tell if one is within that margin. Signs are counted likewise. A percentage is null where the mean size is within the margin. Agreement between methods doesn't show that they're right.", "quantities": [{"quantity": "log₁₀ K of exchange, with 12 outer waters", "methods_and_checks": ["Single points in def2-TZVPD and SMD water, with any CCSD(T) in a local approximation (DLPNO) and near its basis limit, on B3LYP-D4's structures and vibrations of the lowest forms that a learned potential proposed, at 25 °C. Any CCSD(T) has ωB97M-V's outer waters. All methods share their arrangements, which scatter by about 6 kJ/mol a solute, so small differences between members may be chance. We found too few measured constants of this sort to check it. As a rough guide, this is the check of our binding constants. Against 553 binding constants that were measured, or follow from measured constants, ωB97M-V's values with 12 outer waters were 2.5 powers of ten off on average (50% of their mean size), with a mean error of +1.8."], "members": [{"member": "q = 0", "note": "[Si(OH)₄] + C₆H₅NO₂ ⇌ [Si(C₆H₄NO₂)(OH)₃] + H₂O.", "ωB97M-V": -5.4, "PBE0-D3(BJ)": -6.6, "r²SCAN-D4": -7.1, "CCSD(T)": -4.9}, {"member": "q = −1", "note": "[SiO(OH)₃]⁻ + C₆H₅NO₂ ⇌ [Si(C₆H₄NO₂)(OH)₄]⁻.", "ωB97M-V": -1.1, "PBE0-D3(BJ)": -4.0, "r²SCAN-D4": -3.8, "CCSD(T)": -1.5}, {"member": "q = −2", "note": "[SiO₂(OH)₂]²⁻ + C₆H₅NO₂ ⇌ [SiO₂(C₆H₄NO₂)(OH)]²⁻ + H₂O.", "ωB97M-V": -8.9, "PBE0-D3(BJ)": -10.0, "r²SCAN-D4": -10.9, "CCSD(T)": -8.2}], "agreement": {"margin": 0.5, "all methods": {"on_each_member's_sign": {"agree": 3, "disagree": 0}, "on_each_pair's_order": {"agree": 3, "disagree": 0}}, "PBE0-D3(BJ) against ωB97M-V": {"on_each_member's_sign": {"agree": 3, "disagree": 0}, "on_each_pair's_order": {"agree": 3, "disagree": 0}, "mean_difference": -1.73, "mean_absolute_difference_as_percent_of_the_mean_size": 33.8, "mean_absolute_difference_in_changes_between_members_as_percent_of_their_mean_size": 23.1}, "r²SCAN-D4 against ωB97M-V": {"on_each_member's_sign": {"agree": 3, "disagree": 0}, "on_each_pair's_order": {"agree": 3, "disagree": 0}, "mean_difference": -2.13, "mean_absolute_difference_as_percent_of_the_mean_size": 41.6, "mean_absolute_difference_in_changes_between_members_as_percent_of_their_mean_size": 12.8}, "CCSD(T) against ωB97M-V": {"on_each_member's_sign": {"agree": 3, "disagree": 0}, "on_each_pair's_order": {"agree": 3, "disagree": 0}, "mean_difference": 0.267, "mean_absolute_difference_as_percent_of_the_mean_size": 10.4, "mean_absolute_difference_in_changes_between_members_as_percent_of_their_mean_size": 14.1}}}, {"quantity": "log₁₀ K of exchange, with no outer waters", "methods_and_checks": ["Single points in def2-TZVPD and SMD water, with any CCSD(T) in a local approximation (DLPNO) and near its basis limit, on B3LYP-D4's structures and vibrations of the lowest forms that a learned potential proposed, at 25 °C. Each species' form was chosen by ωB97M-V, allowing for outer waters, and so needn't be its lowest without them, or in another method. We found too few measured constants of this sort to check it. As a rough guide, this is the check of our binding constants. Against 553 binding constants that were measured, or follow from measured constants, ωB97M-V's values with no outer waters were 9.3 powers of ten off on average (185% of their mean size), with a mean error of +9.3."], "members": [{"member": "q = 0", "note": "[Si(OH)₄] + C₆H₅NO₂ ⇌ [Si(C₆H₄NO₂)(OH)₃] + H₂O.", "ωB97M-V": -3.9, "PBE0-D3(BJ)": -4.2, "r²SCAN-D4": -4.7, "LC-ωPBE-D3(BJ)": -3.6, "CCSD(T)": -3.4}, {"member": "q = −1", "note": "[SiO(OH)₃]⁻ + C₆H₅NO₂ ⇌ [Si(C₆H₄NO₂)(OH)₄]⁻.", "ωB97M-V": -1.8, "PBE0-D3(BJ)": -3.0, "r²SCAN-D4": -2.4, "LC-ωPBE-D3(BJ)": -2.1, "CCSD(T)": -2.3}, {"member": "q = −2", "note": "[SiO₂(OH)₂]²⁻ + C₆H₅NO₂ ⇌ [SiO₂(C₆H₄NO₂)(OH)]²⁻ + H₂O.", "ωB97M-V": -4.1, "PBE0-D3(BJ)": -3.9, "r²SCAN-D4": -3.7, "LC-ωPBE-D3(BJ)": -4.1, "CCSD(T)": -3.4}], "agreement": {"margin": 0.5, "all methods": {"on_each_member's_sign": {"agree": 3, "disagree": 0}, "on_each_pair's_order": {"agree": 2, "disagree": 0, "too_close_to_tell": 1}}, "PBE0-D3(BJ) against ωB97M-V": {"on_each_member's_sign": {"agree": 3, "disagree": 0}, "on_each_pair's_order": {"agree": 2, "disagree": 0, "too_close_to_tell": 1}, "mean_difference": -0.433, "mean_absolute_difference_as_percent_of_the_mean_size": 17.3, "mean_absolute_difference_in_changes_between_members_as_percent_of_their_mean_size": 60.9}, "r²SCAN-D4 against ωB97M-V": {"on_each_member's_sign": {"agree": 3, "disagree": 0}, "on_each_pair's_order": {"agree": 2, "disagree": 0, "too_close_to_tell": 1}, "mean_difference": -0.333, "mean_absolute_difference_as_percent_of_the_mean_size": 18.4, "mean_absolute_difference_in_changes_between_members_as_percent_of_their_mean_size": 52.2}, "LC-ωPBE-D3(BJ) against ωB97M-V": {"on_each_member's_sign": {"agree": 3, "disagree": 0}, "on_each_pair's_order": {"agree": 2, "disagree": 0, "too_close_to_tell": 1}, "mean_difference": 0.0, "mean_absolute_difference_as_percent_of_the_mean_size": 6.1, "mean_absolute_difference_in_changes_between_members_as_percent_of_their_mean_size": 26.1}, "CCSD(T) against ωB97M-V": {"on_each_member's_sign": {"agree": 3, "disagree": 0}, "on_each_pair's_order": {"agree": 2, "disagree": 0, "too_close_to_tell": 1}, "mean_difference": 0.233, "mean_absolute_difference_as_percent_of_the_mean_size": 17.3, "mean_absolute_difference_in_changes_between_members_as_percent_of_their_mean_size": 52.2}}}, {"quantity": "the product's shortest bond from the centre to that ligand, in Å", "methods_and_checks": ["B3LYP-D4 in C-PCM water, with no outer waters. Each species' form was chosen by ωB97M-V, allowing for outer waters, and so needn't be its lowest without them, or in another method."], "members": [{"member": "q = 0", "note": "In [Si(C₆H₄NO₂)(OH)₃].", "B3LYP-D4": 1.747}, {"member": "q = −1", "note": "In [Si(C₆H₄NO₂)(OH)₄]⁻.", "B3LYP-D4": 1.913}, {"member": "q = −2", "note": "In [SiO₂(C₆H₄NO₂)(OH)]²⁻.", "B3LYP-D4": 1.947}]}]}